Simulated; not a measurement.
{"formula": "Ba2La3Cr3Ti2O15", "space_group": "Cmmm", "property": "Bader charges", "method": {"name": "r²SCAN+U (U = 1 eV on Cr and 1.4 eV on Ti), with Bader's analysis of the density", "program": "our DFT code", "known_error": "In our tests on over 100 crystals, our DFT code's and VASP's mean charges of an element differed by 0.01 e in the median, and by about 0.3 e at most, in perchlorates, where our DFT code's match a calculation with all the electrons."}, "notes": ["A Bader charge is not an oxidation state: in a salt it's usually smaller, and in an alloy it also counts how the atoms share the space.", "Our own script averages the atoms' charges, and gives any maximum of the density on a bond between two like atoms of a non-metal or metalloid to those atoms.", "The remaining notes are on the crystal's structure and ground state.", "In our tests on oxides, the gap in r²SCAN with a U missed measured ones by 0.5 eV on average, and was about as often too wide as too narrow.", "r²SCAN+U can choose the wrong magnetic order, or give one to a crystal that really has none."], "structure": {"cell": {"a": 5.577, "b": 27.626, "c": 3.926}, "sites": [["Ba", "4i", 0, 0.1979, 0], ["La", "2a", 0, 0, 0], ["La", "4i", 0, 0.403, 0], ["Cr", "2c", 0.5, 0, 0.5], ["Cr", "4j", 0, 0.0983, 0.5], ["Ti", "4j", 0, 0.3018, 0.5], ["O", "2b", 0.5, 0, 0], ["O", "4f", 0.25, 0.25, 0.5], ["O", "4i", 0, 0.095, 0], ["O", "4i", 0, 0.3038, 0], ["O", "8q", 0.2366, 0.3532, 0.5], ["O", "8q", 0.2494, 0.4508, 0.5]], "relaxed_in": "r²SCAN+U (U = 1 eV on Cr and 1.4 eV on Ti)", "starting_structure": "a calculated one from the Materials Project"}, "values": {"mean_charges_e": {"Ba": 1.56, "La": 2.17, "Cr": 1.87, "Ti": 2.36, "O": -1.33}, "mean_basin_volumes_Å3": {"Ba": 20.1, "La": 17.7, "Cr": 7.2, "Ti": 6.7, "O": 11.6}}, "ground_state": {"method": "r²SCAN+U", "program": "our DFT code", "energy_above_hull_meV_per_atom": 22, "magnetic_order": "antiferromagnetic"}, "run_times": {"this_property": ["Our DFT code, r²SCAN+U single point with Bader charges (50 atoms, 60 k-points, spin-polarised): 88 s on 16 vCPUs (AMD EPYC)."]}}